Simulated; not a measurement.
{"formula": "AgZn3GaS5", "space_group": "P1", "property": "point defect", "of": {"defect": "Li on Zn's site", "site": ["Zn", "1a", 0.0056, 0.7866, 0.407]}, "method": {"name": "r²SCAN supercell at one k-point, searched from several starting structures in PBEsol, corrected for its size, and set against HSE06's band edges", "program": "VASP 6.6.1, with our DFT code for the band edges and the permittivity, and pydefect 0.10.1 for the correction", "known_error": "Twenty-four acceptors' levels were 0.26 eV from measured ones on average, and mostly too deep, and localised holes were up to 0.8 eV too deep; formation energies were 0.5 eV off for Schottky and Frenkel pairs, nearly all in halides, and a like calculation of neutral oxygen vacancies was 0.8 eV off."}, "notes": ["The remaining notes are on the crystal's structure and ground state.", "r²SCAN puts Cu's and Ag's filled d levels too high, so such a compound's gap is typically 0.6 to 1.1 eV too narrow, and can close."], "caution": "Some of these results are doubtful; see the notes after them.", "values": {"host_band_gap_eV": 2.85, "stable_charges": [0, -1], "further_charges_may_be_stable": true, "transition_levels": [{"charges": "0/-1", "above_valence_band_eV": 0.38, "below_conduction_band_eV": 2.48}], "formation_energy_with_fermi_level_at_valence_band_top_eV": {"+1": 1.58, "0": 0.89, "-1": 1.27}, "formation_energy_with_fermi_level_in_mid_gap_eV": -0.16, "growth_for_these_energies": {"favours_the_defect": "most", "chemical_potentials_from_elements_at_0_K_eV": {"Li": -2.42, "Zn": -1.93}, "in_equilibrium_with": ["the phases into which the crystal would decompose, in its place", "solid ZnS from the Materials Project", "solid AgGaS₂ from the Materials Project", "solid AgS₂ (structure by analogy)", "solid Ag₂S from the Materials Project", "solid LiAgGa₂S₄ from OQMD"]}, "unpaired_electrons": {"0": 1, "-1": 0}}, "structure": {"cell": {"a": 6.339, "b": 6.667, "c": 10.193, "alpha": 70.97, "beta": 90, "gamma": 89.96}, "sites": [["Ag", "1a", 0, 0, 0], ["Ag", "1a", 0.4981, 0.1329, 0.4015], ["Zn", "1a", 0.0056, 0.7866, 0.407], ["Zn", "1a", 0.0064, 0.4077, 0.1982], ["Zn", "1a", 0.497, 0.3434, 0.9973], ["Zn", "1a", 0.5087, 0.9243, 0.8072], ["Zn", "1a", 0.512, 0.5241, 0.6027], ["Zn", "1a", 1.0029, 0.596, 0.8029], ["Ga", "1a", 0.0052, 0.1915, 0.6002], ["Ga", "1a", 0.5057, 0.7268, 0.2027], ["S", "1a", 0.1007, 0.1283, 0.4016], ["S", "1a", 0.1356, 0.5154, 0.6051], ["S", "1a", 0.1349, 0.3567, 1.0011], ["S", "1a", 0.1393, 0.9303, 0.784], ["S", "1a", 0.1457, 0.7206, 0.2161], ["S", "1a", 0.6025, 0.9985, 0.0085], ["S", "1a", 0.6338, 0.6, 0.7976], ["S", "1a", 0.6369, 0.7737, 0.4], ["S", "1a", 0.6377, 0.4181, 0.1877], ["S", "1a", 0.6456, 0.1926, 0.6179]], "relaxed_in": "r²SCAN", "starting_structure": "a calculated one from the Materials Project"}, "ground_state": {"method": "r²SCAN", "program": "our DFT code", "energy_above_hull_meV_per_atom": 13, "magnetic_order": "none"}, "notes_on_the_results": {"notes": ["Charges from +1 to −1 were calculated, in a supercell of 80 atoms whose images lie 12.0 Å apart. There, at one mean-value k-point, away from Γ, VASP relaxed twelve defect structures with PBEsol, and then, with r²SCAN, the best at each charge that the defect held. A relaxation stops, often at its first step in the second functional, once it is predicted to gain under 4 meV more in the first or 8 meV in the second, and that gain is counted. One that runs out of steps may have up to 50 meV left. The size correction (after Kumagai and Oba) uses a static permittivity of 8.5 to 8.9 by axis. Of three sites it is on the one that is lowest at a charge of −1, by 0.13 and 0.23 eV in PBEsol. Its other charges were started only there, and on another site its levels may differ. Of the six sites that Zn has, only three were calculated.", "Aligned by the mean electrostatic potential, HSE06's valence-band top lies 0.48 eV below r²SCAN's, and its conduction-band bottom 0.21 eV above r²SCAN's, whose gap is 2.16 eV with the supercell's settings. Unless it is said below, a deep level stays put while those edges move, so its depth changes by that edge's shift.", "At the level (0/−1) the hole is localised on and around one Ag (one with 4 S neighbours), though it is at the point of spreading. Its energy is taken from the orbital that it empties, in the distorted cell with that orbital filled, since r²SCAN would spread it out, and moves with the valence-band top from r²SCAN to HSE06. In our tests holes that spread this far over their neighbours came out 0.2 to 0.3 eV too deep in a cell of the usual size. It isn't known whether the defect can turn positive, since no starting structure put a second hole into the first one's distortion.", "At a charge of −1, it has 4 S at 2.35 to 2.43 Å, where Zn had 4 S at 2.31 to 2.38 Å. At a charge of 0 the defect has the localised hole. 34% of its orbital is on one Ag, with 33% in all on two S nearby. The Ag's 4 bonds to S, of 2.52 to 2.57 Å, change by between −0.06 and +0.02 Å.", "At a charge of +1 it or the atoms near it can rearrange, but the best such structure that was found misses being stable by 0.69 eV where it comes nearest: it has 4 S at 2.27 to 2.36 Å, where Zn had 4 S at 2.31 to 2.38 Å, and lies 0.4 Å off the site, and 2 S atoms have moved 0.8 to 1.0 Å off their sites, and two S have formed a bond of 2.12 Å.", "These energies put the crystal 13 meV per atom above its competing phases of other formulas, which is within the functional's error, so it is taken as level with them, which narrows the chemical potentials' range or fixes them.", "The following capture's numbers are only for information, and aren't settled, since the carrier is loosely trapped, and in GaN such a one's emission came out 0.8 eV too low. At a charge of 0 the defect can capture an electron from the conduction-band bottom, which frees 2.48 eV. The atoms then move, by 1.9 amu^½ Å in mass-weighted distance, and give 0.29 eV to phonons, so the emission peaks at 2.19 eV. Of that relaxation, 0.09 eV is the correction for the cell's size, mostly for the ions' polarisation beyond it. The motion and its forces are only those within the cell. By the forces that set off that motion, the phonons' mean energy is 35 meV, and so the Huang–Rhys factor is 8.1. That makes the band 0.24 eV wide at half its height in the cold, and 0.31 eV at 300 K. The two states' parabolas cross 4.2 eV up, which is the classical barrier to capture without light. Any error in HSE06's gap passes into these energies.", "With the Fermi level less than 1.58 eV below the conduction-band bottom its energy is below zero, so it would form until it had pushed the Fermi level back.", "Only the nearest neighbours are listed, so longer bonds may be left out. HSE06 often makes so wide a gap too narrow, by a few tenths of an eV or, in the widest, by over 2 eV, so levels may lie further from one edge or both than is given, and one just inside the true gap may be missed. The edges' error also passes into the formation energies of charged states, and of those with a shallow or localised carrier."]}, "run_times": {"this_property": ["Our DFT code, r²SCAN single point (20 atoms, 24 k-points): 15 s on 4 vCPUs (AMD EPYC 9R45).", "Our DFT code, HSE06 single point (20 atoms, 24 k-points): 3.4 min on 16 vCPUs (AMD EPYC).", "Our DFT code, r²SCAN single point with band energies (20 atoms, 75 k-points, bands at 4 k-points): 51 s on 4 vCPUs (AMD EPYC 9R45).", "Our DFT code, r²SCAN DFPT Γ-point phonons, permittivity and Born charges with their ground state (20 atoms, 36 k-points, further k-points of its own for the field's response): 3.8 min on 16 vCPUs (AMD EPYC).", "pydefect, finite-size charge corrections, 16 runs: 2 to 3 s each on 4 vCPUs, summing to 36 s.", "Its runs, timed or not, include those on the perfect crystal, and any on an element, but not those behind its hull of competing phases."]}}